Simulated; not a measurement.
{"material": "amorphous SiO₂/largely crystalline HfO₂ with an oxide layer of 75% B and 25% La", "family": "dipole layers between amorphous silica and largely crystalline hafnia", "design": {"dopant": "B", "codopant": "La", "share": 25}, "added_cations_1e14_per_cm2": {"B": 5.44, "La": 1.81}, "method": "Learned potentials made this structure. NEP89 quenched the two films, and PET-MAD relaxed them, and then, with every mass set to 25 u, melted the middle of the stack at 5000 K, held it at 3200 K for 4.5 ps, cooled it to 1400 K in 9 ps and then to 100 K, and relaxed it. r²SCAN at 500 eV (PAW, Γ point, dipole correction) then relaxed it for up to 12 steps, towards 0.12 eV/Å. Atoms tagged 0 stayed where the potentials put them, and those tagged 2 moved as one body. The undoped stacks' and crystalline oxides' values were calculated beforehand in the DFT code, with the same PAW files. A threshold shift is the vacuum step of a blank, which is the same stack with a layer of HfO₂, less this stack's.", "check_against_measurements": "This method missed its check: for six elements, differences between mean shifts were 0.32 V off, where 0.25 was allowed and predicting no change gives 0.44. That supports a large change's direction, and not its size. The other quantities are unchecked.", "limits": "There is no silicon channel, gate metal or fixed charge, and the layer was put at the interface by hand. The potentials have no explicit long-range electrostatics. PET-MAD's energies favour large dipoles more than r²SCAN's do, so it probably exaggerates differences between layers. The slab's free faces can set its gap. The melt's height is fixed by an assumed volume for each oxide, which the added thickness mostly repeats.", "note": "This is one small glass. Its step scatters from glass to glass by 0.6 to 1.2 V, depending on the layer, so only the mean of many is a prediction. A state's shares are as the DFT code divides it among the atoms, and another division would give other shares.", "zero_of_the_shifts": "The blank only adds HfO₂ to HfO₂, which should shift nothing, yet its vacuum step lies 0.26 ± 0.05 V from that of the stack with no layer, for an unknown cause. So the zero of these shifts is unsure by about that much, and those from the blank were mostly more negative than the measured ones.", "threshold_shift_of_all_cells_V": {"mean": -0.348, "standard_error": 0.078, "cells": 126, "mean_from_the_stack_with_no_layer": -0.085}, "r2SCAN": {"vacuum_step_hafnia_less_silica_eV": -0.621, "slab_gap_eV": 4.033, "highest_filled_state_shares": {"Si": 0.0, "O": 0.95, "Hf": 0.05, "B": 0.0, "La": 0.0}, "lowest_empty_state_shares": {"Si": 0.01, "O": 0.27, "Hf": 0.08, "B": 0.0, "La": 0.64}, "threshold_shift_V": -1.005, "largest_force_left_eV_per_angstrom": 0.093, "dopants": {"B": {"effective_coordination_number": 2.94, "oxygen_bond_angstrom": 1.374, "share_of_its_oxygens_on_Si": 0.44, "share_of_its_oxygens_on_Hf": 0.56}, "La": {"effective_coordination_number": 4.46, "oxygen_bond_angstrom": 2.396, "share_of_its_oxygens_on_Si": 0.4, "share_of_its_oxygens_on_Hf": 0.6}}, "Si_O_Si_bridges": 42, "oxygens_on_one_Si": 12, "O_O_bonds": 0}, "structure_from_the_learned_potentials": {"cell_angstrom": [10.5, 10.5, 29.0], "elements": "Si Si O O Si O O Si O Si Si Si O O O O Si Si O O O O Si O O O O O Si O Si O O O O O Si O Si O Si O O O O O O O O O Si O Si Si Si Si O Si O O O O O Si Si O O O O O O Si O O O O O O Hf O O O O O Hf O O Hf O Hf O O Hf O O O Hf Hf O Hf Hf O O Hf O O O O Hf Hf O Hf Hf Hf O O O O Hf O O O O O O O Hf O Hf Hf O O Hf O O O O Hf Hf Hf O Hf O O B B O O O O O La B B O O O B O O B O O La", "tags": "10011110111001011101001010100101101010011100011111101000111000010011101011221221211222222111112112122221121222212121111222111111212221212121112211111111111111111111", "positions_angstrom": [[6.907, 3.731, 12.204], [10.06, 7.42, 6.366], [2.42, 7.739, 7.504], [3.662, 8.156, 9.84], [9.137, 0.674, 11.818], [0.675, 3.486, 9.516], [5.975, 5.832, 9.905], [6.4, 3.985, 6.912], [5.427, 10.312, 10.799], [2.278, 1.515, 12.092], [8.871, 3.373, 16.847], [7.18, 6.887, 6.06], [9.618, 8.591, 7.418], [3.786, 2.063, 11.963], [2.889, 2.609, 8.428], [0.72, 9.289, 9.602], [0.216, 3.236, 11.043], [7.347, 4.986, 9.578], [6.654, 5.325, 5.97], [10.115, 4.627, 11.553], [2.307, 5.9, 5.709], [6.117, 7.909, 5.329], [4.84, 5.322, 10.976], [0.992, 3.598, 6.902], [4.09, 4.187, 10.105], [8.722, 7.001, 5.5], [0.042, 7.2, 10.892], [6.251, 1.048, 8.476], [8.091, 9.01, 7.782], [5.654, 4.777, 12.286], [3.432, 8.661, 8.354], [2.0, 0.725, 10.698], [2.085, 0.673, 13.465], [0.709, 1.144, 8.35], [7.459, 3.786, 10.69], [4.889, 4.062, 7.482], [9.478, 6.077, 11.277], [2.571, 5.163, 8.183], [4.986, 8.916, 5.954], [1.97, 8.478, 11.856], [1.557, 0.115, 9.26], [10.006, 9.748, 11.809], [0.806, 8.001, 5.462], [0.138, 6.085, 7.127], [6.625, 2.439, 6.331], [0.266, 6.351, 13.896], [7.751, 0.64, 10.988], [8.061, 3.897, 13.334], [9.837, 1.891, 10.999], [8.549, 5.988, 9.948], [3.419, 7.912, 11.399], [2.778, 10.134, 8.347], [0.524, 8.705, 11.089], [1.266, 2.675, 8.237], [3.678, 4.028, 8.548], [6.469, 0.862, 6.851], [3.746, 6.346, 11.589], [4.894, 1.873, 13.098], [6.284, 2.289, 12.466], [7.447, 4.266, 8.111], [7.717, 10.283, 6.795], [4.834, 8.659, 7.56], [3.55, 8.438, 5.267], [6.73, 0.164, 9.838], [1.484, 5.181, 6.957], [7.299, 7.582, 7.545], [1.344, 2.848, 12.157], [7.591, 9.406, 9.26], [9.053, 1.029, 13.375], [5.354, 0.035, 5.926], [4.506, 8.718, 12.308], [2.321, 7.546, 5.89], [3.411, 7.302, 15.278], [8.045, 7.704, 20.1], [3.643, 4.282, 23.682], [6.088, 7.776, 23.729], [7.437, 0.693, 20.104], [6.408, 6.025, 21.917], [7.524, 0.777, 22.197], [4.869, 4.503, 15.786], [3.687, 6.021, 21.721], [7.655, 9.1, 17.685], [2.614, 9.375, 17.776], [8.941, 9.524, 21.72], [7.525, 4.276, 22.203], [8.895, 7.777, 23.678], [3.642, 0.777, 23.672], [2.276, 7.774, 22.199], [6.083, 0.772, 23.722], [1.752, 3.538, 18.01], [5.499, 8.941, 18.784], [3.761, 2.975, 17.758], [8.578, 9.588, 19.556], [1.473, 4.673, 16.472], [8.889, 0.779, 23.674], [6.335, 6.111, 17.725], [9.509, 8.275, 16.594], [10.189, 6.024, 23.306], [10.321, 8.743, 18.666], [2.276, 4.276, 22.203], [4.941, 9.522, 23.301], [6.406, 2.527, 21.915], [1.161, 9.525, 21.919], [4.694, 6.437, 16.627], [1.323, 1.736, 17.166], [6.087, 4.272, 23.733], [9.289, 3.19, 15.268], [8.935, 2.53, 21.721], [4.938, 6.023, 23.309], [2.273, 0.776, 22.201], [3.686, 2.532, 21.722], [9.114, 6.017, 19.664], [7.528, 7.774, 22.202], [4.361, 2.774, 19.69], [1.157, 6.024, 21.912], [9.905, 3.53, 18.078], [3.289, 6.29, 17.904], [0.506, 5.926, 19.215], [8.239, 2.384, 19.39], [8.893, 4.282, 23.679], [3.689, 9.522, 21.716], [1.156, 2.525, 21.912], [2.071, 0.472, 19.9], [2.482, 8.029, 20.089], [2.498, 3.822, 19.874], [8.084, 4.34, 20.027], [0.934, 0.13, 18.288], [6.195, 2.954, 18.814], [10.188, 9.524, 23.308], [3.759, 9.654, 19.581], [0.838, 7.772, 23.729], [0.832, 0.776, 23.73], [4.938, 2.525, 23.308], [4.623, 0.903, 19.744], [0.836, 4.272, 23.729], [5.068, 0.227, 13.25], [3.645, 7.775, 23.671], [1.674, 7.311, 18.44], [10.187, 2.525, 23.306], [1.781, 6.044, 15.112], [7.747, 4.556, 16.739], [5.78, 2.585, 16.76], [6.412, 9.523, 21.909], [8.935, 6.027, 21.72], [5.055, 9.944, 12.07], [7.561, 5.763, 17.354], [8.684, 6.502, 17.664], [3.026, 4.647, 14.25], [8.752, 6.601, 12.65], [8.952, 7.567, 14.839], [4.379, 2.628, 14.459], [3.93, 9.767, 15.538], [8.03, 3.186, 14.503], [4.048, 3.984, 14.772], [5.158, 0.779, 16.505], [10.374, 10.05, 16.331], [9.724, 0.814, 19.153], [9.48, 6.83, 13.809], [5.623, 8.358, 16.499], [6.953, 2.661, 15.065], [6.264, 8.806, 17.678], [0.798, 7.352, 16.515], [7.972, 2.101, 17.346], [0.265, 1.232, 14.808]]}, "structure_after_r2SCAN": {"cell_angstrom": [10.5, 10.5, 29.0], "elements": "Si Si O O Si O O Si O Si Si Si O O O O Si Si O O O O Si O O O O O Si O Si O O O O O Si O Si O Si O O O O O O O O O Si O Si Si Si Si O Si O O O O O Si Si O O O O O O Si O O O O O O Hf O O O O O Hf O O Hf O Hf O O Hf O O O Hf Hf O Hf Hf O O Hf O O O O Hf Hf O Hf Hf Hf O O O O Hf O O O O O O O Hf O Hf Hf O O Hf O O O O Hf Hf Hf O Hf O O B B O O O O O La B B O O O B O O B O O La", "tags": "10011110111001011101001010100101101010011100011111101000111000010011101011221221211222222111112112122221121222212121111222111111212221212121112211111111111111111111", "positions_angstrom": [[6.865, 3.792, 12.138], [10.06, 7.42, 6.366], [2.42, 7.739, 7.504], [3.64, 8.153, 9.836], [9.113, 0.67, 11.78], [0.694, 3.486, 9.512], [5.947, 5.893, 9.86], [6.4, 3.985, 6.912], [5.395, 10.236, 10.713], [2.215, 1.479, 12.075], [8.68, 3.253, 16.77], [7.18, 6.887, 6.06], [9.618, 8.591, 7.418], [3.712, 2.022, 11.859], [2.889, 2.609, 8.428], [0.704, 9.255, 9.547], [0.154, 3.204, 11.005], [7.322, 5.053, 9.528], [6.654, 5.325, 5.97], [10.042, 4.605, 11.463], [2.307, 5.9, 5.709], [6.117, 7.909, 5.329], [4.823, 5.37, 10.944], [0.992, 3.598, 6.902], [4.103, 4.2, 10.093], [8.722, 7.001, 5.5], [0.046, 7.172, 10.832], [6.251, 1.048, 8.476], [8.091, 9.01, 7.782], [5.643, 4.862, 12.256], [3.432, 8.661, 8.354], [1.923, 0.673, 10.699], [2.073, 0.647, 13.458], [0.709, 1.144, 8.35], [7.452, 3.883, 10.649], [4.889, 4.062, 7.482], [9.446, 6.064, 11.146], [2.571, 5.163, 8.183], [4.986, 8.916, 5.954], [1.912, 8.478, 11.836], [1.534, 0.091, 9.242], [9.942, 9.724, 11.732], [0.806, 8.001, 5.462], [0.138, 6.085, 7.127], [6.625, 2.439, 6.331], [0.102, 6.305, 13.669], [7.686, 0.613, 11.023], [7.999, 3.907, 13.275], [9.763, 1.87, 10.888], [8.563, 6.032, 9.786], [3.357, 7.912, 11.386], [2.778, 10.134, 8.347], [0.478, 8.688, 11.038], [1.266, 2.675, 8.237], [3.678, 4.028, 8.548], [6.469, 0.862, 6.851], [3.7, 6.355, 11.562], [4.863, 1.879, 12.959], [6.199, 2.354, 12.266], [7.447, 4.266, 8.111], [7.717, 10.283, 6.795], [4.834, 8.659, 7.56], [3.55, 8.438, 5.267], [6.721, 0.151, 9.827], [1.484, 5.181, 6.957], [7.299, 7.582, 7.545], [1.239, 2.782, 12.152], [7.612, 9.414, 9.256], [9.099, 1.071, 13.321], [5.354, 0.035, 5.926], [4.424, 8.745, 12.302], [2.321, 7.546, 5.89], [3.228, 7.198, 15.052], [8.001, 7.267, 19.833], [3.549, 3.859, 23.432], [5.994, 7.353, 23.48], [7.274, 0.263, 19.861], [6.314, 5.601, 21.668], [7.431, 0.353, 21.948], [4.795, 4.519, 15.53], [3.593, 5.598, 21.472], [7.526, 8.834, 17.456], [2.446, 9.098, 17.577], [8.848, 9.101, 21.471], [7.432, 3.852, 21.954], [8.802, 7.354, 23.429], [3.548, 0.354, 23.423], [2.182, 7.35, 21.95], [5.989, 0.349, 23.473], [1.636, 3.6, 17.812], [5.335, 8.588, 18.481], [3.643, 2.93, 17.501], [8.473, 9.183, 19.358], [1.176, 4.336, 16.017], [8.796, 0.355, 23.424], [6.176, 6.115, 17.46], [9.379, 8.156, 16.374], [10.096, 5.601, 23.057], [10.225, 8.481, 18.43], [2.183, 3.852, 21.954], [4.847, 9.099, 23.051], [6.313, 2.103, 21.666], [1.068, 9.102, 21.67], [4.493, 6.353, 16.394], [1.161, 1.691, 17.195], [5.993, 3.848, 23.483], [9.15, 3.195, 15.203], [8.841, 2.106, 21.472], [4.845, 5.6, 23.059], [2.179, 0.353, 21.952], [3.592, 2.109, 21.473], [9.042, 5.528, 19.378], [7.434, 7.351, 21.953], [4.185, 2.444, 19.429], [1.064, 5.601, 21.662], [9.702, 3.51, 17.989], [2.945, 5.89, 17.49], [0.468, 5.56, 18.874], [8.045, 1.986, 19.205], [8.8, 3.859, 23.429], [3.596, 9.099, 21.467], [1.062, 2.102, 21.662], [1.944, 0.097, 19.751], [2.408, 7.618, 19.83], [2.367, 3.526, 19.704], [7.891, 3.946, 19.832], [0.812, -0.04, 18.132], [6.026, 2.608, 18.594], [10.095, 9.101, 23.059], [3.634, 9.29, 19.34], [0.744, 7.349, 23.479], [0.738, 0.353, 23.481], [4.844, 2.102, 23.058], [4.409, 0.577, 19.318], [0.743, 3.849, 23.48], [5.101, 0.25, 13.129], [3.552, 7.352, 23.422], [1.49, 7.118, 18.179], [10.094, 2.102, 23.056], [1.585, 5.883, 14.891], [7.42, 4.305, 16.75], [5.599, 2.483, 16.535], [6.318, 9.1, 21.66], [8.842, 5.603, 21.471], [5.033, 9.933, 11.992], [7.371, 5.619, 17.174], [8.581, 6.236, 17.41], [2.95, 4.608, 13.984], [8.593, 6.583, 12.438], [8.769, 7.499, 14.63], [4.316, 2.618, 14.307], [3.824, 9.631, 15.199], [7.942, 3.138, 14.408], [3.97, 3.985, 14.54], [4.995, 0.691, 16.215], [10.318, 9.922, 16.15], [9.572, 0.49, 18.981], [9.316, 6.784, 13.606], [5.5, 8.251, 16.167], [6.854, 2.553, 14.881], [6.138, 8.553, 17.385], [0.609, 7.143, 16.262], [7.933, 1.863, 17.158], [0.258, 1.317, 14.834]]}, "run_times": ["melt and quench of 2 cells with the learned potential PET-MAD, 64 runs (164 atoms): 2,804 to 8,060 s each on 4 vCPUs (AMD EPYC, Intel Xeon).", "r²SCAN relaxation, 128 runs (164 atoms): 140 to 1,223 s each on 16 vCPUs (AMD EPYC, Intel Xeon).", "HSE06 single point, 4 runs (164 atoms): 433 to 554 s each on 16 vCPUs (AMD EPYC)."]}